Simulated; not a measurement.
{"formula": "Sr4SnSe5", "space_group": "I4", "property": "piezoelectric response", "method": {"name": "r²SCAN+rVV10, from the Berry phases and stresses of strained cells, the Born charges and the vibrations at Γ, at 0 K, with the response to a field in r²SCAN", "program": "dft", "known_error": "In our tests of r²SCAN on three crystals like wurtzite, d₃₃ was 2 to 20% from the measured one, and a soft crystal's coefficients, or those whose electrons' and atoms' parts largely cancel, can be much further off."}, "notes": ["The coefficients are the independent ones of one domain, in Voigt's notation, with x along a and y in the plane of a and b. e is for a held strain, and d for a free crystal. Both change sign in the inverted crystal.", "The values leave out spin–orbit coupling.", "The remaining notes are on the crystal's structure and ground state.", "The gap in r²SCAN+rVV10 is typically 20 to 30% too narrow, by our tests."], "values": {"largest_longitudinal_e_C_per_m2": 0.29, "largest_longitudinal_d_pC_per_N": 3.3, "largest_shear_d_pC_per_N": 5.8, "size_of_hydrostatic_d_pC_per_N": 4.3, "largest_longitudinal_g_mV_m_per_N": 22.0, "largest_thickness_coupling_k2_percent": 0.6, "largest_shear_thickness_coupling_k2_percent": 0.3, "largest_clamped_film_e31f_C_per_m2": 0.11, "largest_harvesting_figure_GPa": 0.1, "e_C_per_m2": {"e14": 0.07, "e15": -0.11, "e31": -0.14, "e33": -0.29}, "d_pC_per_N": {"d14": 3.8, "d15": -5.8, "d31": -0.9, "d33": -2.5}, "elastic_constants_GPa": {"C11": 101, "C12": 24.4, "C13": 13.0, "C33": 105, "C44": 18.5, "C66": 30.0, "C16": -14.2}}, "structure": {"cell": {"a": 9.817, "c": 6.231}, "sites": [["Sr", "8c", 0.1011, 0.2995, 0], ["Sn", "2a", 0, 0, 0.4824], ["Se", "2a", 0, 0, 0.0397], ["Se", "8c", 0.0993, 0.2984, 0.4988]], "relaxed_in": "r²SCAN+rVV10", "starting_structure": "a calculated one from the Alexandria database"}, "ground_state": {"method": "r²SCAN+rVV10", "program": "dft", "energy_above_hull_meV_per_atom": 20, "magnetic_order": "none"}, "notes_on_the_results": {"notes": ["The longitudinal e is largest in size along c, at −0.29 C/m². Of that, +0.22 comes from the electrons with the atoms held, and −0.51 from the atoms' shifts.", "A plate's most nearly longitudinal thickness vibration has a coupling k² of up to 0.6%, with the plate's normal along c. Along it, the static permittivity with the cell held is 13.9, and the stiffness against stretching is 105 GPa. A shear thickness vibration's k² is up to 0.3%, with the normal along any direction normal to c. Its motion is along (x, y, z) = (0.00, 0.00, 1.00) if the normal lies along x, with an e of 0.11 C/m² in size and a stiffness at zero field of 18.5 GPa. The static permittivity along that normal is 21.0.", "In a film that its substrate holds in the plane, the transverse coefficient e₃₁,f, which is the charge on its faces for a stretch in the plane, is up to 0.11 C/m² in size, with the film's normal along c. With that normal, e₃₁,f is −0.11 C/m² for any stretch in the plane. Of the −0.11, −0.11 comes from the electrons with the atoms held, and 0.00 from the atoms' shifts. The harvesting figure e₃₁,f²/ε is up to 0.10 GPa, with the normal along c, where the film's relative permittivity is 14.0.", "In size, the largest longitudinal d is 3.3 pC/N, along any direction 43° from c. The largest voltage coefficient g of a plate with electrodes on its faces, which is d over the free crystal's permittivity, both along its normal, is 22.0 mV m/N, along any direction 32° from c. The largest shear coefficient of any cut is 5.8 pC/N in size, with the field along any direction normal to c, and the shear in a plane that contains the field. The hydrostatic coefficient, which is the polarisation that an equal pressure on all sides gives, is 4.3 pC/N in size. For a field along the polar axis, in whichever sense gives the larger result, the least of the three principal strain coefficients is 0.9 pC/N, so the crystal swells in every direction."]}, "run_times": {"this_property": ["r²SCAN+rVV10 finite-difference Γ-point phonons with their ground state (10 atoms, 45 k-points): 51 s on 16 vCPUs (AMD EPYC).", "r²SCAN DFPT permittivity and Born charges with their ground state (10 atoms, 45 k-points, 6×6×6 k-mesh for the density and further k-points of its own for the field's response): 90 s on 16 vCPUs (AMD EPYC).", "r²SCAN+rVV10 single point with Berry-phase polarisation, 5 runs (10 atoms, 4×4×4 k-mesh): 17 to 31 s each on 4 vCPUs (AMD EPYC), summing to 2.0 min.", "Together these used 46 vCPU-minutes."]}}